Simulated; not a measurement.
{"property": "core-level binding energies and their shifts (XPS)", "surface": "Ir(111), with a quarter layer of O in fcc hollows (2×2)", "species": "Co(CO)3(NO) (tricarbonyl(nitrosyl)cobalt), adsorbed whole. Its N is bonded to 1 Ir of the surface; its Co is bonded to 2 Ir of the surface; 1 of its C is bonded to 3 Ir of the surface; 1 of its O is bonded to 1 Ir of the surface.", "structure_from": "r²SCAN+rVV10 in our DFT code relaxed it, after a search with a learned potential. It's the lowest structure found in which the adsorbate stays whole, but the search also met a lower product of a reaction. In that functional it lies at -2.21 eV from the clean slab and the free adsorbate.", "series": ["Core levels after adsorption of compounds of Co on Ir(111), with a quarter layer of O in fcc hollows (2×2), changing the ligands"], "slab": "The slab was cut from the bulk crystal, with 4 atomic layers. The lowest 2 are held at the bulk's places. Here its cell has 64 Ir, 8 O, Co, 3 C and N in all, on 1.02 nm², which makes 0.98 of the added species per nm².", "definition": "A binding energy is the energy that takes one electron out of that atom's core shell, with the other electrons relaxed and the nuclei held, as in the main line of an X-ray photoelectron spectrum (XPS). It counts from the Fermi level. For a shift from a gas, the clean face's work function is added. A shift is this line less the other, so that a positive one is a higher binding energy. Its initial-state part is the change in the depth of the shell's Kohn–Sham level without a hole, and its final-state part is the rest, which is negative where the hole is better screened. Satellites, multiplets and vibrations are left out.", "method": "Plane-wave PAW DFT in VASP 6.6.1, in r²SCAN, RPBE and PBEsol, all on that one structure, with a cutoff of 450 eV, real-space projectors, Gaussian smearing of 0.15 eV, a shifted 3×3 mesh, and the Coulomb kernel cut off across the vacuum. The PAW files are Ir, O, Co, C and N_GW. Each energy is the difference of two self-consistent total energies, with and without the hole (ΔSCF). The hole is spherical and has no spin, and the rest of the core is frozen. The runs have no spin. The electron goes to the Fermi level. Our own classical correction, for a charge and its mirror image with the calculated dipole, takes out the repulsion of the hole's periodic images. Charges are Bader's, from critic2, and count the hole's own. They're only a rough guide to a shift, since a hole makes its atom's basin swell, and the border between two atoms of one element moves easily. So a species' gain of Bader electrons overstates what the hole draws from the slab, most of all where its atom is bonded to the surface. A bond here is a distance within about 0.4 Å of the sum of two covalent radii.", "scale": "The calculation gives only differences, so each functional is made to match one measured line of each element, which no shift depends on: Co 2p3/2 at 778.06 eV from the Fermi level in CoTe₂ (as given by Shelke et al., 2025); O 1s at 539.9 eV in H2O gas (as given by Ozaki et al., 2016); N 1s at 405.52 eV in NH3 gas (as given by Jana and Herbert, 2023); C 1s at 290.84 eV in CH4 gas (as given by Wang and Chong, 2025); Ir 4f7/2 at 60.8 eV from the Fermi level in iridium (as given by the X-Ray Data Booklet).", "known_errors": "Our lab check was on faces of metals, clean and with atoms or small molecules. r²SCAN missed 19 measured shifts of the substrate's own top atoms by 0.07 eV on average, or 20% of their mean size (RPBE by 0.06 eV and PBEsol by 0.06 eV), and by 0.1 at most, and had the right sign in 15 of the 15 of 0.2 eV or more. It missed 34 binding energies by 0.20 eV on average, or 0.05% (RPBE by 0.26 eV and PBEsol by 0.27 eV), and by 0.7 at most. In a change of those from one species or surface to another it missed by 0.29 eV, or 23% of the changes' mean size. That met our own marks. It had no case like this one, with such a species on this sort of substrate, so these values' errors may be larger. A transition metal's own line in a compound is less sure: r²SCAN missed 6 measured shifts of Ti, Cr, Fe and Co between gases by 0.45 eV on average, or 18% (HSE06 by 0.30 eV). The scale of Co is set in a metallic crystal, and carries over to other materials less well. On such scales r²SCAN's binding energies of gases were off from measurements by -0.1 to +0.1 eV for Sn, -1.2 to -0.3 eV for Ti, -1.1 to -0.3 eV for Cr, +0.3 to +0.4 eV for Fe and +0.2 to +0.9 eV for Co (at most 0.3%), and no other element was tested. A distance between such a line and another element's has that error too, and shifts between like compounds should be surer. On the molecules by which we chose the PAW files, r²SCAN's shifts differed on average from those of all-electron PySCF, whose whole core relaxes, by 0.04 eV for Co (5%; 2 molecules; 0.17 eV in the final-state part alone), 0.03 eV for O (2%; 8 molecules; 0.05 eV in the final-state part alone), 0.04 eV for N (1%; 8 molecules; 0.02 eV in the final-state part alone) and 0.05 eV for C (1%; 10 molecules; 0.03 eV in the final-state part alone). No all-electron calculation has tested the frozen core of Ir. In tests on Al, Cu or Ru, a line moved by 0.02 eV on average and 0.07 at most with the holes twice as far apart, at the same coverage (6 holes, in PBEsol); by 0.01 eV on average and 0.02 at most with a finer k-mesh (6 holes, in PBEsol); by 0.04 eV on average and 0.14 at most with a cutoff of 600 eV and exact projectors (6 holes, in r²SCAN). At the top of a tall species the holes' distance moved one by 0.11 eV. No thicker slab of a metal was tested. No shift of a surface species from a free molecule was checked against measurements, and such a one also has the error of the face's vacuum level. The lines are for this coverage, and include the field of the species in the other cells. In three PBEsol tests outside metals, a quarter of the coverage moved a line by 0.14 to 0.37 eV, or 14 to 27% of the species' change to the vacuum level. A line also depends on its structure: bonds 0.02 Å shorter moved one molecule's Hf 4f by 0.22 eV.", "doubts_on_the_structure": ["It counts as whole, but has 1 Co–N bond stretched by over 18%, and so has gone part of the way to a reaction."], "not_calculated": "The lines of 1 further sort of atom in or beside the species.", "substrate": {"about": "Its own lines are of a hole in a supercell of 64 atoms of the bulk crystal, at the slab's calculated lattice. The scales' crystals have lattices of their own, so even a pure metal's line can differ a little from the one that sets its scale.", "binding_energy_eV": {"Ir 4f7/2": {"r²SCAN": 60.81, "RPBE": 60.81, "PBEsol": 60.81}}, "clean_face's_work_function_eV": {"r²SCAN": 5.71, "RPBE": 5.47, "PBEsol": 5.73}, "work_function_with_the_species_in_r²SCAN_eV": 5.61}, "lines": [{"line": "Co 2p3/2", "atom": "Co1", "which_is": "Co in Co(CO)3(NO), bonded to 3 C and N, and to 2 Ir of the surface", "atoms_like_it_with_itself": 1, "bond_lengths_ang": {"C": [1.77, 1.78, 1.92], "N": [1.95], "surface Ir": [2.52, 2.59]}, "height_over_the_clean_face's_outermost_heavy_atom_ang": 1.0, "binding_energy_eV": {"r²SCAN": 779.47, "RPBE": 779.47, "PBEsol": 779.48}, "shifts": [{"from": "free Co(CO)3(NO)'s Co bonded to N and 3 C", "eV": {"r²SCAN": -2.59, "RPBE": -2.63, "PBEsol": -2.47}, "initial-state_part_in_r²SCAN_eV": 0.35, "final-state_part_in_r²SCAN_eV": -2.94}], "in_r²SCAN": {"bader_charge_without_and_with_the_hole_e": [0.68, 0.48], "species'_gain_of_bader_electrons_with_the_hole": 1.02, "correction_for_the_hole's_images_already_included_eV": 0.0}}, {"line": "O 1s", "atom": "O2", "which_is": "O in Co(CO)3(NO), bonded to C, and to Ir of the surface", "atoms_like_it_with_itself": 1, "bond_lengths_ang": {"C": [1.24], "surface Ir": [2.23]}, "height_over_the_clean_face's_outermost_heavy_atom_ang": 0.9, "binding_energy_eV": {"r²SCAN": 530.64, "RPBE": 530.68, "PBEsol": 530.83}, "shifts": [{"from": "free Co(CO)3(NO)'s O bonded to C", "eV": {"r²SCAN": -3.73, "RPBE": -3.71, "PBEsol": -3.52}, "initial-state_part_in_r²SCAN_eV": -0.32, "final-state_part_in_r²SCAN_eV": -3.41}], "in_r²SCAN": {"bader_charge_without_and_with_the_hole_e": [-1.09, -0.73], "species'_gain_of_bader_electrons_with_the_hole": 0.86, "correction_for_the_hole's_images_already_included_eV": 0.0}}, {"line": "N 1s", "atom": "N3", "which_is": "N in Co(CO)3(NO), bonded to O and Co, and to Ir of the surface", "atoms_like_it_with_itself": 1, "bond_lengths_ang": {"O": [1.18], "Co": [1.95], "surface Ir": [1.94]}, "height_over_the_clean_face's_outermost_heavy_atom_ang": 0.8, "binding_energy_eV": {"r²SCAN": 399.86, "RPBE": 399.8, "PBEsol": 400.03}, "shifts": [{"from": "free Co(CO)3(NO)'s N bonded to O and Co", "eV": {"r²SCAN": -2.95, "RPBE": -2.97, "PBEsol": -2.8}, "initial-state_part_in_r²SCAN_eV": 0.3, "final-state_part_in_r²SCAN_eV": -3.25}], "in_r²SCAN": {"bader_charge_without_and_with_the_hole_e": [0.07, -0.39], "species'_gain_of_bader_electrons_with_the_hole": 1.08, "correction_for_the_hole's_images_already_included_eV": 0.0}}, {"line": "C 1s", "atom": "C4", "which_is": "C in Co(CO)3(NO), bonded to O and Co, and to 3 Ir of the surface", "atoms_like_it_with_itself": 1, "bond_lengths_ang": {"O": [1.24], "Co": [1.92], "surface Ir": [2.11, 2.16, 2.56]}, "height_over_the_clean_face's_outermost_heavy_atom_ang": 0.5, "binding_energy_eV": {"r²SCAN": 285.19, "RPBE": 285.2, "PBEsol": 285.42}, "shifts": [{"from": "free Co(CO)3(NO)'s C bonded to O and Co", "eV": {"r²SCAN": -2.97, "RPBE": -2.84, "PBEsol": -2.7}, "initial-state_part_in_r²SCAN_eV": 0.67, "final-state_part_in_r²SCAN_eV": -3.64}], "in_r²SCAN": {"bader_charge_without_and_with_the_hole_e": [0.6, -0.12], "species'_gain_of_bader_electrons_with_the_hole": 1.12, "correction_for_the_hole's_images_already_included_eV": 0.0}}, {"line": "O 1s", "atom": "O5", "which_is": "O in Co(CO)3(NO), bonded to N", "atoms_like_it_with_itself": 1, "bond_lengths_ang": {"N": [1.18]}, "height_over_the_clean_face's_outermost_heavy_atom_ang": 1.7, "binding_energy_eV": {"r²SCAN": 531.09, "RPBE": 531.11, "PBEsol": 531.23}, "shifts": [{"from": "free Co(CO)3(NO)'s O bonded to N", "eV": {"r²SCAN": -3.45, "RPBE": -3.54, "PBEsol": -3.43}, "initial-state_part_in_r²SCAN_eV": -0.48, "final-state_part_in_r²SCAN_eV": -2.97}], "in_r²SCAN": {"bader_charge_without_and_with_the_hole_e": [-0.43, -0.46], "species'_gain_of_bader_electrons_with_the_hole": 0.99, "correction_for_the_hole's_images_already_included_eV": 0.0}}, {"line": "O 1s", "atom": "O6", "which_is": "O in Co(CO)3(NO), bonded to C", "atoms_like_it_with_itself": 2, "bond_lengths_ang": {"C": [1.14]}, "height_over_the_clean_face's_outermost_heavy_atom_ang": 2.5, "binding_energy_eV": {"r²SCAN": 532.52, "RPBE": 532.46, "PBEsol": 532.53}, "shifts": [{"from": "free Co(CO)3(NO)'s O bonded to C", "eV": {"r²SCAN": -1.85, "RPBE": -1.93, "PBEsol": -1.82}, "initial-state_part_in_r²SCAN_eV": 0.57, "final-state_part_in_r²SCAN_eV": -2.42}], "in_r²SCAN": {"bader_charge_without_and_with_the_hole_e": [-1.12, -0.71], "species'_gain_of_bader_electrons_with_the_hole": 0.87, "range_of_the_like_atoms'_initial-state_shifts_from_this_one_eV": [0.0, 0.18], "correction_for_the_hole's_images_already_included_eV": -0.03}}, {"line": "C 1s", "atom": "C7", "which_is": "C in Co(CO)3(NO), bonded to O and Co", "atoms_like_it_with_itself": 2, "bond_lengths_ang": {"O": [1.14], "Co": [1.77]}, "height_over_the_clean_face's_outermost_heavy_atom_ang": 1.9, "binding_energy_eV": {"r²SCAN": 286.06, "RPBE": 285.87, "PBEsol": 286.08}, "shifts": [{"from": "free Co(CO)3(NO)'s C bonded to O and Co", "eV": {"r²SCAN": -2.1, "RPBE": -2.17, "PBEsol": -2.04}, "initial-state_part_in_r²SCAN_eV": 0.63, "final-state_part_in_r²SCAN_eV": -2.73}], "in_r²SCAN": {"bader_charge_without_and_with_the_hole_e": [1.05, 0.43], "species'_gain_of_bader_electrons_with_the_hole": 0.95, "range_of_the_like_atoms'_initial-state_shifts_from_this_one_eV": [0.0, 0.07], "correction_for_the_hole's_images_already_included_eV": -0.01}}, {"line": "Ir 4f7/2", "atom": "Ir8", "which_is": "surface Ir bonded to O and 9 Ir, and to C and Co of the species", "atoms_like_it_with_itself": 1, "bond_lengths_ang": {"O": [2.07], "Ir": "2.63 to 2.86", "species C": [2.16], "species Co": [2.52]}, "height_over_the_clean_face's_outermost_heavy_atom_ang": -1.2, "binding_energy_eV": {"r²SCAN": 60.91, "RPBE": 60.91, "PBEsol": 60.9}, "shifts": [{"from": "the substrate's own line", "eV": {"r²SCAN": 0.11, "RPBE": 0.1, "PBEsol": 0.1}, "initial-state_part_in_r²SCAN_eV": -0.08, "final-state_part_in_r²SCAN_eV": 0.19}], "in_r²SCAN": {"bader_charge_without_and_with_the_hole_e": [0.2, 0.04], "correction_for_the_hole's_images_already_included_eV": 0.0}}, {"line": "Ir 4f7/2", "atom": "Ir9", "which_is": "surface Ir bonded to 9 Ir, and to O and C of the species", "atoms_like_it_with_itself": 1, "bond_lengths_ang": {"Ir": "2.65 to 2.77", "species O": [2.23], "species C": [2.56]}, "height_over_the_clean_face's_outermost_heavy_atom_ang": -1.2, "binding_energy_eV": {"r²SCAN": 60.39, "RPBE": 60.39, "PBEsol": 60.4}, "shifts": [{"from": "the substrate's own line", "eV": {"r²SCAN": -0.42, "RPBE": -0.42, "PBEsol": -0.4}, "initial-state_part_in_r²SCAN_eV": -0.44, "final-state_part_in_r²SCAN_eV": 0.02}], "in_r²SCAN": {"bader_charge_without_and_with_the_hole_e": [0.14, -0.02], "correction_for_the_hole's_images_already_included_eV": 0.0}}, {"line": "Ir 4f7/2", "atom": "Ir10", "which_is": "surface Ir bonded to O and 9 Ir, and to Co of the species", "atoms_like_it_with_itself": 1, "bond_lengths_ang": {"O": [2.05], "Ir": "2.61 to 2.84", "species Co": [2.59]}, "height_over_the_clean_face's_outermost_heavy_atom_ang": -1.1, "binding_energy_eV": {"r²SCAN": 60.76, "RPBE": 60.76, "PBEsol": 60.77}, "shifts": [{"from": "the substrate's own line", "eV": {"r²SCAN": -0.05, "RPBE": -0.05, "PBEsol": -0.04}, "initial-state_part_in_r²SCAN_eV": -0.15, "final-state_part_in_r²SCAN_eV": 0.1}], "in_r²SCAN": {"bader_charge_without_and_with_the_hole_e": [0.15, -0.01], "correction_for_the_hole's_images_already_included_eV": 0.0}}, {"line": "Ir 4f7/2", "atom": "Ir11", "which_is": "surface Ir bonded to O and 9 Ir, and to C of the species", "atoms_like_it_with_itself": 1, "bond_lengths_ang": {"O": [2.06], "Ir": "2.61 to 2.83", "species C": [2.11]}, "height_over_the_clean_face's_outermost_heavy_atom_ang": -1.1, "binding_energy_eV": {"r²SCAN": 60.82, "RPBE": 60.82, "PBEsol": 60.82}, "shifts": [{"from": "the substrate's own line", "eV": {"r²SCAN": 0.01, "RPBE": 0.02, "PBEsol": 0.02}, "initial-state_part_in_r²SCAN_eV": -0.12, "final-state_part_in_r²SCAN_eV": 0.13}], "in_r²SCAN": {"bader_charge_without_and_with_the_hole_e": [0.29, 0.12], "correction_for_the_hole's_images_already_included_eV": 0.0}}], "agreement_of_the_functionals": {"shifts_whose_sign_they_agree_on": 8, "shifts_whose_sign_they_disagree_on": 0, "other_shifts_within_0.1_eV_of_zero_in_one_or_more": 3, "their_mean_span": "0.11 eV, or 6% of the shifts' mean size"}, "clean_face's_top_atoms'_binding_energies_in_r²SCAN_eV": ["O bonded to 3 Ir, 0.0 Å deep: 530.22", "Ir bonded to O and 9 Ir, 1.2 Å deep: 60.71", "Ir bonded to 9 Ir, 1.3 Å deep: 60.08", "Ir bonded to 12 Ir, 3.4 Å deep: 60.88"], "structure": {"about": "In Å, with z along the outward normal. The atoms with lines are numbered, and the rest of the species and the slab's nearest atoms follow.", "cell_ang": [[10.844, 0.0, 0.0], [-5.422, 9.391, 0.0], [0.0, 0.0, 22.0]], "atoms": ["Co1 0.00 0.00 0.00", "O2 -1.98 2.16 -0.18", "N3 0.25 -1.93 -0.21", "C4 -0.98 1.54 -0.58", "O5 0.43 -2.73 0.64", "O6 2.29 1.02 1.48", "C7 1.41 0.59 0.90", "Ir8 -1.21 0.13 -2.20", "Ir9 -2.65 2.49 -2.28", "Ir10 1.41 0.16 -2.17", "Ir11 0.11 2.42 -2.16", "C -1.16 -0.21 1.33", "O -1.87 -0.32 2.20", "Ir 0.10 -2.25 -2.12", "O 2.89 -0.70 -1.03", "O 0.09 4.13 -1.01", "O -2.73 -0.71 -1.06", "Ir -3.95 3.25 -4.46", "Ir -3.91 4.86 -2.24", "Ir 2.80 2.47 -2.31", "Ir -5.34 2.40 -2.25", "Ir 0.10 0.90 -4.44", "Ir -1.25 3.25 -4.48", "Ir -2.62 0.91 -4.49", "Ir -1.31 4.87 -2.24", "Ir -4.07 0.16 -2.26", "Ir -1.26 -1.44 -4.49", "Ir 1.50 4.84 -2.25", "Ir 2.80 0.91 -4.49", "Ir 1.44 -1.44 -4.47", "Ir 4.22 0.16 -2.26", "Ir 1.46 3.25 -4.50", "Ir -2.63 -2.32 -2.25", "Ir 2.83 -2.30 -2.26", "O -5.34 4.02 -1.05"]}, "run_times": ["the ground state of a slab in VASP, in PBEsol and then RPBE and then r²SCAN (77 atoms): 2,532 s on 16 vCPUs (AMD EPYC).", "a core hole of a slab in VASP, in PBEsol and then RPBE and then r²SCAN, 11 runs (77 atoms): 1,887 to 3,891 s each on 16 vCPUs (AMD EPYC, Intel Xeon)."]}